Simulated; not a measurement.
{"formula": "AlCrRhO6", "space_group": "P4_2nm", "property": "band gap", "method": {"name": "HSE06, without phonons or spin–orbit coupling", "program": "dft", "known_error": "In our tests on 44 magnetic insulators of 3d metals, HSE06 missed the measured gap, mostly an edge of absorption, by 0.7 eV on average, and was usually too wide."}, "notes": ["The least direct gap is taken within one spin.", "HSE06's band edges were sought on its k-mesh, at points where the ground state's bands lie at or near their edges, and where its own levels pointed to a narrower gap. So a place that symmetry doesn't fix is usually taken from those bands, and is only rough.", "Coordinates of k are in the reciprocal axes of the conventional cell.", "The remaining notes are on the crystal's structure and ground state.", "Without a U, r²SCAN can turn an insulating oxide or halide with moments into a metal.", "r²SCAN can give a metal moments that are too large, or that the real one lacks, and can choose the wrong order."], "caution": "Some of these results are doubtful; see the notes after them.", "values": {"band_gap_eV": 0.21, "gap_type": "indirect", "valence_top_at": "Z", "conduction_bottom_at": "near k = (0, 0, 0.22)", "least_direct_gap_eV": 0.29, "least_direct_gap_at": "near k = (0, 0, 0.4)"}, "structure": {"cell": {"a": 4.432, "c": 8.77}, "sites": [["Al", "2a", 0, 0, 0], ["Cr", "2a", 0, 0, 0.3314], ["Rh", "2a", 0, 0, 0.6676], ["O", "4c", 0.19, 0.19, 0.1665], ["O", "4c", 0.1994, 0.1994, 0.8393], ["O", "4c", 0.1976, 0.1976, 0.4933]], "relaxed_in": "r²SCAN", "starting_structure": "a calculated one from the Alexandria database"}, "ground_state": {"method": "r²SCAN", "program": "dft", "energy_above_hull_meV_per_atom": 71, "band_gap_eV": 0.0, "magnetic_order": "ferrimagnetic"}, "notes_on_the_results": {"notes": ["At their nearest, the two edges' k-points lie 0.20 Å⁻¹ apart.", "Both edges belong to the spin of the positive moments.", "HSE06 can hold up moments and open a false gap in a compound of a 4d or 5d metal that is really a metal, as many ruthenates and molybdates are.", "The remaining notes are on the crystal's structure and ground state.", "The ground state leaves out spin–orbit coupling, which is strong on Rh, and can change or remove the moments, and with them the order and any gap."]}, "run_times": {"this_property": ["HSE06 single point with band energies, 4 runs (18 atoms, 108 k-points, spin-polarised): from 97 s (bands at 11 k-points) to 2.4 min (bands at 9 k-points) on 16 vCPUs (AMD EPYC), summing to 7.9 min.", "PBEsol+U single point, 6 runs (18 atoms, 18 k-points, spin-polarised): 10 to 12 s each on 4 vCPUs (AMD EPYC), summing to 68 s.", "PBEsol+U search for the lowest filling of the orbitals (18 atoms, 18 k-points, spin-polarised, light settings): 29 s on 4 vCPUs (AMD EPYC).", "HSE06 single point with band energies (18 atoms, 108 k-points, bands at 11 k-points, spin-polarised): 6.5 min on 16 vCPUs (AMD EPYC).", "Together these used 3.9 vCPU-hours."]}}